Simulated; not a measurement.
{"formula": "C4H14Cl2N2Pd", "space_group": "P2_1/c", "property": "relaxed structure and formation energy", "method": {"name": "r²SCAN+rVV10", "program": "dft", "known_error": "On molecular and organic crystals with hydrogen in our tests, none with a Hubbard U, it put 14 formation energies 0.1 eV per atom below their measured enthalpies, and made volumes 5% too small, on average. Its competing phases and elements may have used any of our builds. Put on one zero, their energies agreed within 0.13 meV per atom in nine of ten, but about one magnetic run in fifty ended in another state."}, "notes": ["The hull is built from a list of measured and predicted phases of these elements, in the same method. Most of those were relaxed by a learned potential and then loosely by DFT, which in a few left the potential's cell as it was.", "In our tests the cohesive energies of 22 transition metals missed by 0.4 eV per atom on average, and a compound carries its elements' errors in proportion.", "The formation energy leaves out zero-point energy, which matters with so much hydrogen, and in our tests those of compounds rich in N–H bonds lay 0.06 to 0.19 eV per atom below their measured enthalpies.", "The cohesive energy is relative to free atoms, and not to free molecules.", "An organic compound can lie far above the hull and still keep, since its bonds change only over high barriers.", "The groups are judged by their atoms' distances, and leave out bonds to metals.", "A label such as H1 counts that element's sites, in the structure's order.", "The formation energy is relative to N₂ molecules, H₂ molecules, fcc Pd (ferromagnetic in r²SCAN+rVV10, unlike the real metal; the moments lower that metal by about 10 meV per Pd atom), graphite and Cl₂ molecules.", "Our list of phases has no other structure of this formula, so none was compared.", "In a crystal of molecules, the gap in r²SCAN+rVV10 was typically 35 to 45% narrower than by G₀W₀ in our tests."], "values": {"formation_energy_eV_per_atom": -0.311, "energy_above_hull_meV_per_atom": 141, "cohesive_energy_eV_per_atom": 3.8, "band_gap_eV": 2.75, "gap_is_direct": true, "least_direct_gap_eV": 2.75, "density_g_per_cm3": 1.99, "volume_Å3_per_atom": 9.7, "magnetic_order": "none", "covalent_groups_of_non_metals_per_formula_unit": {"C2H7N": 2}, "dimensions_of_bonding": 0, "is_polar": false, "nearest_neighbours_Å": {"N–H": 1.02, "H–C": 1.09, "N–Pd": 2.05, "Pd–Cl": 2.32}, "neighbours": {"N": "1 H at 1.02 Å, 2 C at 1.47 Å (C–N–C 111°) and 1 Pd at 2.05 Å", "H1": "1 N at 1.02 Å, facing 1 Cl at 2.41 Å (N–H···Cl 142°)", "H2, H3, H4, H5, H6 and H7": "1 C at 1.09 to 1.10 Å", "Pd": "2 N at 2.05 Å (180° apart) and 2 Cl at 2.32 Å [PdN₂Cl₂ square]", "C1 and C2": "3 H at 1.09 to 1.10 Å and 1 N at 1.47 Å", "Cl": "1 Pd at 2.32 Å"}, "lowest_mixture_of_other_formulas": [{"formula": "NH4Cl", "space_group": "P-43m", "share_of_atoms": 0.522, "formation_energy_eV_per_atom": -0.706, "structure_is_from": "the Materials Project"}, {"formula": "CH4", "space_group": "I-43m", "share_of_atoms": 0.326, "formation_energy_eV_per_atom": -0.258, "structure_is_from": "the Materials Project"}, {"formula": "C", "share_of_atoms": 0.109}, {"formula": "Pd", "share_of_atoms": 0.043}], "energy_above_that_mixture_meV_per_atom": 141}, "measured": ["Measured at an unlisted temperature: a = 7.702 Å, b = 6.016 Å, c = 10.457 Å and β = 98.48° (Shen et al., The Journal of Organic Chemistry, 2010; COD 4025247). The relaxed volume is 6.9% smaller. In the measured cell, the relaxed fractional coordinates put every atom but H within 0.13 Å of its measured place, and every H within 0.31 Å. A measured place of H is often rough, above all where it was found with X-rays, which hardly see H and put it too near the atom that it is bonded to.", "Measured: volume 10.42 Å³/atom (293 K, diffraction)."], "structure": {"cell": {"a": 7.579, "b": 5.966, "c": 10.022, "beta": 100.06}, "sites": [["N", "4e", 0.1938, 0.209, 0.1013], ["H", "4e", 0.1344, 0.2161, 0.6741], ["H", "4e", 0.1352, 0.0274, 0.4598], ["H", "4e", 0.301, 0.5445, 0.7368], ["H", "4e", 0.3325, -0.0113, 0.5824], ["H", "4e", 0.3295, 0.1854, 0.4476], ["H", "4e", 0.4119, 0.5046, 0.5957], ["H", "4e", 0.4455, 0.1916, 0.2308], ["Pd", "2a", 0, 0, 0], ["C", "4e", 0.2513, 0.1116, 0.5176], ["C", "4e", 0.3478, 0.0794, 0.1711], ["Cl", "4e", 0.1716, 0.5846, 0.3365]], "relaxed_in": "r²SCAN+rVV10", "before_relaxation": {"source": "a measured one from the Crystallography Open Database", "space_group": "P2_1/c", "cell": {"a": 7.702, "b": 6.016, "c": 10.457, "beta": 98.48}, "sites": [["N", "4e", 0.1888, 0.1988, 0.1006], ["H", "4e", 0.144, 0.229, 0.66], ["H", "4e", 0.1535, 0.0392, 0.4805], ["H", "4e", 0.2925, 0.5501, 0.7167], ["H", "4e", 0.3207, 0.0167, 0.5851], ["H", "4e", 0.3232, 0.1755, 0.4665], ["H", "4e", 0.3985, 0.5026, 0.6026], ["H", "4e", 0.4157, 0.1582, 0.2217], ["Pd", "2a", 0, 0, 0], ["C", "4e", 0.2521, 0.1171, 0.5267], ["C", "4e", 0.3369, 0.0642, 0.1662], ["Cl", "4e", 0.1727, 0.5752, 0.3414]]}}, "notes_on_the_results": {"notes": ["DFT reaches this structure both by itself and after a learned potential has taken the relaxation's first steps. No distortion of lower symmetry was looked for, except any that an order of spins or orbitals brings, so the crystal may be unstable against one.", "Its volume ends 7% smaller than in the measured structure from which it began. The calculation leaves out thermal and zero-point expansion.", "The strongest bonds, judged by their lengths, form separate PdC₄N₂H₁₄Cl₂ groups, and the shortest contact between those is H–H at 2.35 Å. Between atoms other than H it is N–Cl at 3.28 Å.", "The relaxed crystal is itself among the listed phases, and the Materials Project or the COD lists a sample in its space group.", "No moments survive from a start with parallel spins.", "The band gap is direct, at Γ. The conduction bands are as low at a point near k = (0.01, 0.03, 0.38), to within 0.01 eV. Here k is in the reciprocal axes of the conventional cell."]}, "run_times": {"relaxation_and_ground_state": ["The learned potential PET-MAD, first guess at the structure, which DFT may not use (46 atoms): 14 s on 4 vCPUs (Intel Xeon).", "r²SCAN+rVV10 single point, 2 runs (46 atoms, 24 k-points, spin-polarised): 9 to 12 s each on 16 vCPUs (AMD EPYC).", "r²SCAN+rVV10 relaxation, 4 runs (46 atoms): from 14 s (18 k-points, 6 steps) to 20 s (24 k-points, 11 steps) on 16 vCPUs (AMD EPYC), summing to 64 s.", "r²SCAN+rVV10 single point with band energies, 2 runs (46 atoms, 24 k-points): 11 s (bands at 34 k-points) and 13 s (bands at 64 k-points) on 16 vCPUs (AMD EPYC).", "Together these used 30 vCPU-minutes."]}}